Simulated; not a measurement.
{"formula": "Y5Co2Sb", "space_group": "Fmmm", "property": "altermagnetism and spin splitting", "method": {"name": "r²SCAN", "program": "dft", "known_error": "Its classing of a given order agreed with a second analysis for all 137 antiferromagnets in our tests, so it is as sure as the calculated order and structure."}, "notes": ["These values belong to the calculated collinear order, which may well not be the real one, and another order would have others.", "The values leave out spin–orbit coupling.", "The remaining notes are on the crystal's structure and ground state.", "r²SCAN puts the magnetic metals Cr, Fe and Co too low in energy beside many of their compounds, so one that has been made can seem unstable, most of all where that element is among its competing phases.", "r²SCAN can give a metal moments that are too large, or that the real one lacks, and can choose the wrong order."], "caution": "The crystal's structure or ground state is in some doubt; see the notes after the results.", "structure": {"cell": {"a": 10.81, "b": 10.89, "c": 13.487}, "sites": [["Y", "8e", 0.25, 0.25, 0], ["Y", "16m", 0, 0.16, 0.142], ["Y", "16n", 0.1567, 0, 0.3679], ["Co", "8g", 0.106, 0, 0], ["Co", "8h", 0, 0.3623, 0], ["Sb", "8f", 0.25, 0.25, 0.25]], "relaxed_in": "r²SCAN", "starting_structure": "a calculated one, made by putting other elements into a structure from the Materials Project or the Crystallography Open Database and relaxing it with the learned potential PET-OMat"}, "values": {"is_altermagnet": false, "largest_spin_moment_within_a_sphere_μB": 1.42, "best_other_order_less_best_altermagnet_meV_per_magnetic_atom": -31}, "ground_state": {"method": "r²SCAN", "program": "dft", "energy_above_hull_meV_per_atom": 39, "magnetic_order": "antiferromagnetic"}, "notes_on_the_results": {"notes": ["In the calculated order, spins are parallel out to 4.11 Å, and opposed in all of the Co1–Co2 pairs at 4.52 Å and in all of the Co2–Co2 pairs at 5.93 Å. An element's sites are numbered as they come in the structure. The real crystal's pattern can be another.", "It isn't an altermagnet, since a translation takes one spin's atoms to the other's, which makes the two spins' bands the same at every k-point. Of the orders that were searched, the best altermagnet lies 31 meV per Co higher. That compares the best order of each sort on the structure and k-points of the search's rougher runs, and so leaves out what each gains by relaxing.", "The remaining notes are on the crystal's structure and ground state.", "The crystal's relaxation began in space group I4/mcm with 16 atoms in the primitive cell, and didn't keep that symmetry.", "Against the structure on which the magnetic orders were first compared, the lowest one's relaxation strains the crystal by up to 1.2% and shifts atoms by up to 0.28 Å."]}}